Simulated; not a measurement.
{"material": "amorphous Si₅₁Ba₃₁Ge₁₁B₇ oxide", "nominal_atomic_percent": {"B": 2.64, "Ba": 11.68, "Ge": 4.14, "O": 62.34, "Si": 19.21}, "how_its_cells_were_made": "The learned potential PET-MAD-S 1.6 cooled 6 melts of about 99 atoms (starting temperature 4200 to 4500 K) at 110 to 120 K/ps, with its pressure corrected to DFT's, to 45% of their starting temperature, and then to 300 K in a few ps. VASP, in r²SCAN+rVV10 without spin, then relaxed each glass's atoms and volume at 0 K. Springs kept the hot anions from pairing. So fast a quench leaves more disorder than a real glass has, and the composition may really crystallise or unmix.", "caution": "Some of these results are doubtful; see the notes after them.", "cell": "Number 2 of 6. One cell's values scatter about the glass's.", "atoms_in_the_cell": {"B": 4, "Ba": 11, "Ge": 4, "O": 63, "Si": 19}, "structure": {"method": "A learned potential's quench, last relaxed in r²SCAN+rVV10 by our DFT code.", "cubic_cell_side_angstrom": 11.752, "positions_angstrom": {"B": [[10.2, 7.56, 3.05], [1.4, 10.66, 5.87], [11.48, 3.5, 3.81], [3.03, 8.69, 10.75]], "Ba": [[10.73, 9.48, 0.03], [3.39, 1.38, 4.08], [5.14, 2.98, 0.73], [4.64, 0.41, 9.57], [9.71, 5.08, 5.81], [1.09, 1.78, 7.97], [11.5, 8.6, 7.87], [5.67, 7.1, 10.77], [10.4, 0.55, 4.72], [8.86, 4.7, 1.66], [6.2, 10.54, 0.85]], "Ge": [[4.74, 8.25, 6.79], [8.53, 9.26, 6.11], [2.41, 0.26, 0.89], [7.18, 1.67, 3.19]], "O": [[5.45, 7.6, 5.33], [1.22, 0.16, 5.71], [3.28, 7.51, 7.34], [5.89, 8.05, 1.52], [6.25, 4.71, 8.39], [7.48, 3.53, 10.43], [2.33, 2.96, 5.94], [10.16, 6.37, 3.48], [4.54, 9.94, 6.38], [0.78, 5.96, 11.56], [3.54, 2.87, 9.56], [7.14, 10.25, 5.58], [3.18, 4.85, 11.41], [3.66, 3.6, 2.65], [10.99, 1.17, 1.55], [5.54, 0.57, 6.18], [6.42, 5.54, 1.02], [1.66, 1.91, 0.65], [9.09, 1.61, 9.58], [4.34, 5.23, 6.72], [0.25, 4.2, 4.9], [8.68, 0.83, 2.71], [7.58, 1.46, 7.51], [2.15, 11.64, 2.53], [4.17, 9.35, 10.69], [1.5, 9.44, 6.07], [6.85, 5.44, 5.88], [1.68, 5.41, 6.75], [2.97, 7.48, 11.53], [10.23, 7.62, 10.19], [5.81, 3.1, 6.32], [10.26, 1.84, 7.1], [4.02, 0.46, 0.31], [7.08, 6.55, 3.44], [10.41, 4.94, 10.38], [8.66, 3.72, 8.06], [8.88, 2.18, 0.39], [2.62, 5.27, 4.4], [6.39, 10.67, 8.07], [10.39, 6.19, 7.97], [4.64, 6.09, 2.96], [8.23, 5.92, 9.54], [10.17, 3.34, 3.7], [1.86, 9.02, 10.06], [10.04, 9.9, 5.74], [9.05, 11.27, 0.48], [6.73, 1.09, 11.0], [8.43, 9.06, 7.87], [3.03, 5.49, 9.0], [1.13, 3.9, 10.0], [1.38, 11.02, 11.57], [5.95, 8.11, 8.07], [8.17, 7.62, 5.52], [7.65, 1.71, 4.94], [0.66, 2.9, 2.95], [11.47, 3.63, 0.58], [11.62, 10.57, 9.46], [5.78, 0.73, 2.87], [7.08, 3.24, 2.56], [7.1, 9.21, 10.25], [2.33, 5.88, 1.89], [2.28, 11.58, 9.05], [10.21, 8.69, 2.52]], "Si": [[7.03, 9.26, 8.69], [5.97, 6.6, 2.17], [6.68, 1.75, 6.21], [6.83, 6.85, 5.0], [9.01, 2.09, 8.03], [8.01, 1.97, 10.77], [0.07, 4.59, 11.05], [5.93, 10.78, 6.51], [2.78, 4.17, 9.96], [7.68, 4.47, 9.13], [0.34, 2.36, 1.43], [1.38, 10.63, 9.96], [9.4, 0.85, 1.23], [1.8, 4.37, 5.46], [3.05, 5.89, 7.45], [3.35, 5.13, 2.96], [5.81, 4.62, 6.83], [9.88, 6.27, 9.48], [2.32, 6.11, 0.32]]}}, "density": {"method": "The volume that VASP's r²SCAN+rVV10 gave after the learned potential's quench.", "known_error": "It was 4% from the measured density (root mean square) in 45 oxide glasses and dense films.", "g_per_cm3": 3.46}, "thermal_conductivity": {"method": "Calculated by the harmonic theory of Allen and Feldman, in r²SCAN+rVV10 without spin, by our plane-wave PAW DFT code. That relaxed the cell's atoms again at its volume, to 0.003 eV/Å, and found its force constants by perturbation theory, at 500 eV and Γ. They were interpolated to 4×4×4 wavevectors, with the long-ranged forces of the Born charges. A mode's diffusivity sums its couplings to the others by the heat flux, and we gave that sum's delta function a Gaussian's standard deviation of 1.2 meV, which is four spacings of the lower half of the modes. The modes have Bose–Einstein statistics, and the structure is frozen at every temperature. Anharmonicity, the long free paths of sound waves, any electrons' heat and a film's interfaces are left out.", "known_error": "It usually reads low, and it failed its check on films. For about 55 bulk oxide glasses at room temperature, it gave a median 0.8 of the measured value, and 0.65 to 1.1 for eight in ten. About a quarter of those were measured as diffusivities, which we multiplied by our own heat capacities. For 19 oxide and nitride films the median was 0.8 too, but that range was 0.5 to 1.6, and it predicted the changes between one laboratory's films no better than assuming none. In–Zn and In–Ga–Zn oxides read 0.45 to 0.75, and no oxide of Hf or Zr could be checked. Other temperatures are nearly unchecked, and the cold values can be much lower still, as Si₃N₄'s was at 100 K.", "at_300_k_w_per_m_k": 0.441, "along_x_y_and_z_at_300_k_w_per_m_k": [0.389, 0.434, 0.5], "by_temperature_w_per_m_k": {"100 K": 0.269, "150 K": 0.338, "200 K": 0.384, "250 K": 0.416, "300 K": 0.441, "400 K": 0.476, "500 K": 0.498, "600 K": 0.512}}, "dielectric_response": {"method": "Perturbation theory in r²SCAN+rVV10 by our DFT code, on a shifted 2×2×2 mesh, with the ions' part from the harmonic modes at Γ. One soft mode can dominate that part in a cell.", "known_error": "These weren't themselves checked against measurements. In 356 oxide cells both constants were a median 2% above those of a method in VASP, whose static constant erred by about 25% against measured oxides. That one was 1.6 to 1.8 times too high for five of nine films with much La or Zr, and only 0.4 to 0.6 of the four highest measured constants, those of Nb₂O₅, SrTa₂O₆, LaLuO₃ and a bismuth borate.", "electronic_dielectric_constant": 2.53, "static_dielectric_constant": 7.14, "mean_born_charges_e": {"B": 1.77, "Ba": 2.6, "Ge": 3.0, "O": -1.7, "Si": 3.12}}, "notes_on_the_results": {"caution": ["In this cell, as last relaxed in r²SCAN+rVV10 by our DFT code, boron has only two neighbours within 2 Å at 2 of 4 sites. The learned potential's fast quench often leaves such atoms, which a real glass needn't have. In r²SCAN+rVV10, cells with them typically have a harmonic mode at 1,800 to 2,100 cm⁻¹, which cells without them lack."]}, "run_times": ["r²SCAN+rVV10 relaxation, perturbation theory with a field and Allen–Feldman sums in our DFT code (101 atoms): 609 s on 16 vCPUs (AMD EPYC)."]}